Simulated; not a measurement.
{"series": "H beside an impurity on one Ga site of amorphous InGaZnO₄ (at Ga14) in a stack of amorphous SiO₂ on amorphous InGaZnO₄, by the impurity", "what_changes": "the impurity", "about": "These values are gathered from the members' own records, and the series may have further members that aren't given here. A pair of members is compared in the methods that have both. The methods disagree on it if two put it in opposite orders, each by more than any stated margin, and it's otherwise too close to tell if one is within that margin. Signs are counted likewise. A percentage is null where the mean size is within the margin. Agreement between methods doesn't show that they're right.", "quantities": [{"quantity": "the binding energy against the free atoms or radicals, in eV, with the Fermi level at mid-gap in amorphous InGaZnO₄", "methods_and_checks": ["Plane-wave PAW DFT, with waves that fade out about a cutoff of 510 eV and end at 561, the one k-point (¼, ¼, ¼) and 0.01 eV of Gaussian smearing. The meta-GGA r²SCAN and the screened hybrid HSE06 each relaxed all the atoms, at a fixed lattice. The learned potential PET-MAD proposed the forms. Each defect is in its lowest held charge, and a group such as OH is whole unless a note says otherwise. A layer's band edges are calculated apart, in the same functional on a k-mesh, and lined up by the potential at its inner atoms. They are the bulk material's, and lack a thin layer's confinement, though a monolayer's are those of the lone sheet. A crystal's have r²SCAN's shift from spin–orbit coupling, which nothing else has, and a glass's lie in the tails of its bands. Against 10 measured activation energies of H₂'s reaction with dangling bonds and of the H's loss, with zero-point terms, HSE06 was 0.35 eV off on average (16% of their size). That missed our marks, but beat predicting no change between like cases. The others' mean misses were: HISS 0.36 eV (17%), r²SCAN 0.39 eV (18%). At the Si and Ge of a channel, its barriers counted from H₂ in the gas were on average 0.33 eV too low (21%), and its energies to free an H atom 0.48 eV too high (18%). Some of the measured barriers count from H₂ dissolved in the oxide, which could move that first error by 0.1 eV (6%) either way. Those are all in Si, SiGe, SiC or SiO₂, and no other material's, passivant's or step's energy was checked. r²SCAN's anharmonic X–H stretches were on average 2.6% from 12 measured ones, some of them on free surfaces. That failed our check, as it did no better between like cases than predicting no change. Against 10 measured levels of dangling bonds at Si and SiC under SiO₂, HSE06 was 0.58 eV off on average (28% of the gap). That failed our check, as it did no better between like cases than predicting no change. On Si its +1/0 levels were on average 0.31 eV too low (28%), and its 0/−1 levels 0.13 eV too high (12%). On SiC those of a C adatom over a second-layer C, which may not be the measured centre, were 2.01 eV too high (62%). Against 46 measured levels of main-group defects in bulk crystals, placed in the middle of such stacks' channels, HSE06 gave a value for 43, and was 0.13 eV off on average (7% of the gap). That missed our marks, but beat predicting no change between like cases. Against 24 measured levels of transition metals placed likewise, HSE06 was 0.18 eV off on average (13% of the gap). That passed our check. Against 9 measured levels in insulators, which are less surely assigned, HSE06 gave a value for 7, and was 0.54 eV off on average (8% of the insulator's calculated gap), mostly too low. That missed our marks, but beat predicting no change between like cases. Against 36 measured valence offsets at insulators, HSE06 was 0.73 eV off on average (36% of their size), mostly too low. That missed our marks, but beat predicting no change between like cases. HSE06's isotropic hyperfine couplings were a median of 22% from 9 measured ones. That missed our marks, but beat predicting no change between like cases. For amorphous SiO₂ on amorphous InGaZnO₄, the HSE06 barrier for holes from amorphous InGaZnO₄ into amorphous SiO₂, as a mean over its interfaces, is 0.81 eV (51%) under one laboratory's measurement."], "members": [{"member": "Al", "note": "At mid-gap HSE06 has the charge 0 when bare, and +1 with the passivant.", "HSE06": 4.36, "HISS": 4.39, "r²SCAN": 4.03}, {"member": "Cu", "note": "At mid-gap HSE06 has the charge −1 when bare, and 0 with the passivant. Bare: In HSE06 these atoms have left their sites in the clean stack, by up to 4.1 Å: in charge −1 and −2, In25 and Zn53. The energies and levels of such a charge include that rearrangement. Bare: In HSE06's charge −1 and −2 the stack has rebonded well beyond the defect, and an atom over 5 Å away has moved by over 1 Å. Its energy and levels include that rearrangement. Bare: In HSE06's charge +2 and +1 the stack's own anions have bonded to each other (O61–O123), which takes two holes. A level that makes such a bond may be the stack's own, and the search reaches it beside only some defects. With the passivant: In HSE06's charge +2 the stack's own anions have bonded to each other (O61–O123), which takes two holes. A level that makes such a bond may be the stack's own, and the search reaches it beside only some defects.", "HSE06": 4.48, "HISS": 4.44, "r²SCAN": 4.24}, {"member": "Fe", "note": "At mid-gap HSE06 has the charge 0 when bare, and +1 with the passivant. With the passivant: In charge +3 and +2 the atoms ended in different forms in HSE06 and r²SCAN, so part of their difference is one of structure. With the passivant: In HSE06's charge +3 the stack has rebonded well beyond the defect, and an atom over 5 Å away has moved by over 1 Å. Its energy and levels include that rearrangement.", "HSE06": 4.23, "HISS": 4.29, "r²SCAN": 3.88}, {"member": "Ge", "note": "At mid-gap HSE06 has the charge +1 when bare, and +2 with the passivant.", "HSE06": 3.88, "HISS": 3.91, "r²SCAN": 3.56}, {"member": "Hf", "note": "At mid-gap HSE06 has the charge +1 when bare, and +2 with the passivant. Bare: In HSE06's charge +3 the stack's own anions have bonded to each other (O61–O123), which takes two holes. A level that makes such a bond may be the stack's own, and the search reaches it beside only some defects.", "HSE06": 3.76, "HISS": 3.89, "r²SCAN": 3.4}, {"member": "Mg", "note": "At mid-gap HSE06 has the charge −1 when bare, and 0 with the passivant. Bare: In HSE06's charge +1 the stack's own anions have bonded to each other (O61–O123), which takes two holes. A level that makes such a bond may be the stack's own, and the search reaches it beside only some defects. With the passivant: In HSE06's charge +2 the stack's own anions have bonded to each other (O61–O123), which takes two holes. A level that makes such a bond may be the stack's own, and the search reaches it beside only some defects.", "HSE06": 4.7, "HISS": 4.79, "r²SCAN": 4.38}, {"member": "Si", "note": "At mid-gap HSE06 has the charge +1 when bare, and +2 with the passivant.", "HSE06": 3.84, "HISS": 3.86, "r²SCAN": 3.53}, {"member": "Sn", "note": "At mid-gap HSE06 has the charge +1 when bare, and +2 with the passivant.", "HSE06": 3.86, "HISS": 3.92, "r²SCAN": 3.52}, {"member": "W", "note": "At mid-gap HSE06 has the charge +3 when bare, and +4 with the passivant. In HSE06's charge +4 the passivant isn't bonded to W246, as it is in the rest. A level between the two sorts moves the passivant, which may have a barrier. Bare: In charge +2 the atoms ended in different forms in HSE06 and r²SCAN, so part of their difference is one of structure. Bare: In HSE06's charge +3 and +2 the stack has rebonded well beyond the defect, and an atom over 5 Å away has moved by over 1 Å. Its energy and levels include that rearrangement. With the passivant: In HSE06 these atoms have left their sites in the clean stack, by up to 1.6 Å: in charge +4, O224. The energies and levels of such a charge include that rearrangement. With the passivant: In HSE06's charge +4 and +2 the stack has rebonded well beyond the defect, and an atom over 5 Å away has moved by over 1 Å. Its energy and levels include that rearrangement. With the passivant: In HSE06 the far atoms' potential fits the model of charge +4 poorly, so its correction is less sure.", "HSE06": 3.2, "HISS": 3.39, "r²SCAN": 2.9}], "agreement": {"margin": 0.05, "all methods": {"on_each_member's_sign": {"agree": 9, "disagree": 0}, "on_each_pair's_order": {"agree": 29, "disagree": 0, "too_close_to_tell": 7}}, "HISS against HSE06": {"on_each_member's_sign": {"agree": 9, "disagree": 0}, "on_each_pair's_order": {"agree": 29, "disagree": 0, "too_close_to_tell": 7}, "mean_difference": 0.0633, "mean_absolute_difference_as_percent_of_the_mean_size": 1.8, "mean_absolute_difference_in_changes_between_members_as_percent_of_their_mean_size": 14.6}, "r²SCAN against HSE06": {"on_each_member's_sign": {"agree": 9, "disagree": 0}, "on_each_pair's_order": {"agree": 33, "disagree": 0, "too_close_to_tell": 3}, "mean_difference": -0.319, "mean_absolute_difference_as_percent_of_the_mean_size": 7.9, "mean_absolute_difference_in_changes_between_members_as_percent_of_their_mean_size": 7.3}}}, {"quantity": "the energy that passivation takes up, in eV, with atoms exchanged with their elements and the Fermi level at mid-gap in amorphous InGaZnO₄", "methods_and_checks": ["Plane-wave PAW DFT, with waves that fade out about a cutoff of 510 eV and end at 561, the one k-point (¼, ¼, ¼) and 0.01 eV of Gaussian smearing. The meta-GGA r²SCAN and the screened hybrid HSE06 each relaxed all the atoms, at a fixed lattice. The learned potential PET-MAD proposed the forms. Each defect is in its lowest held charge, and a group such as OH is whole unless a note says otherwise. A layer's band edges are calculated apart, in the same functional on a k-mesh, and lined up by the potential at its inner atoms. They are the bulk material's, and lack a thin layer's confinement, though a monolayer's are those of the lone sheet. A crystal's have r²SCAN's shift from spin–orbit coupling, which nothing else has, and a glass's lie in the tails of its bands. Against 10 measured activation energies of H₂'s reaction with dangling bonds and of the H's loss, with zero-point terms, HSE06 was 0.35 eV off on average (16% of their size). That missed our marks, but beat predicting no change between like cases. The others' mean misses were: HISS 0.36 eV (17%), r²SCAN 0.39 eV (18%). At the Si and Ge of a channel, its barriers counted from H₂ in the gas were on average 0.33 eV too low (21%), and its energies to free an H atom 0.48 eV too high (18%). Some of the measured barriers count from H₂ dissolved in the oxide, which could move that first error by 0.1 eV (6%) either way. Those are all in Si, SiGe, SiC or SiO₂, and no other material's, passivant's or step's energy was checked. r²SCAN's anharmonic X–H stretches were on average 2.6% from 12 measured ones, some of them on free surfaces. That failed our check, as it did no better between like cases than predicting no change. Against 10 measured levels of dangling bonds at Si and SiC under SiO₂, HSE06 was 0.58 eV off on average (28% of the gap). That failed our check, as it did no better between like cases than predicting no change. On Si its +1/0 levels were on average 0.31 eV too low (28%), and its 0/−1 levels 0.13 eV too high (12%). On SiC those of a C adatom over a second-layer C, which may not be the measured centre, were 2.01 eV too high (62%). Against 46 measured levels of main-group defects in bulk crystals, placed in the middle of such stacks' channels, HSE06 gave a value for 43, and was 0.13 eV off on average (7% of the gap). That missed our marks, but beat predicting no change between like cases. Against 24 measured levels of transition metals placed likewise, HSE06 was 0.18 eV off on average (13% of the gap). That passed our check. Against 9 measured levels in insulators, which are less surely assigned, HSE06 gave a value for 7, and was 0.54 eV off on average (8% of the insulator's calculated gap), mostly too low. That missed our marks, but beat predicting no change between like cases. Against 36 measured valence offsets at insulators, HSE06 was 0.73 eV off on average (36% of their size), mostly too low. That missed our marks, but beat predicting no change between like cases. HSE06's isotropic hyperfine couplings were a median of 22% from 9 measured ones. That missed our marks, but beat predicting no change between like cases. For amorphous SiO₂ on amorphous InGaZnO₄, the HSE06 barrier for holes from amorphous InGaZnO₄ into amorphous SiO₂, as a mean over its interfaces, is 0.81 eV (51%) under one laboratory's measurement."], "members": [{"member": "Al", "note": "At mid-gap HSE06 has the charge 0 when bare, and +1 with the passivant.", "HSE06": -2.09, "HISS": -2.13, "r²SCAN": -1.7}, {"member": "Cu", "note": "At mid-gap HSE06 has the charge −1 when bare, and 0 with the passivant. Bare: In HSE06 these atoms have left their sites in the clean stack, by up to 4.1 Å: in charge −1 and −2, In25 and Zn53. The energies and levels of such a charge include that rearrangement. Bare: In HSE06's charge −1 and −2 the stack has rebonded well beyond the defect, and an atom over 5 Å away has moved by over 1 Å. Its energy and levels include that rearrangement. Bare: In HSE06's charge +2 and +1 the stack's own anions have bonded to each other (O61–O123), which takes two holes. A level that makes such a bond may be the stack's own, and the search reaches it beside only some defects. With the passivant: In HSE06's charge +2 the stack's own anions have bonded to each other (O61–O123), which takes two holes. A level that makes such a bond may be the stack's own, and the search reaches it beside only some defects."}, {"member": "Fe", "note": "At mid-gap HSE06 has the charge 0 when bare, and +1 with the passivant. With the passivant: In charge +3 and +2 the atoms ended in different forms in HSE06 and r²SCAN, so part of their difference is one of structure. With the passivant: In HSE06's charge +3 the stack has rebonded well beyond the defect, and an atom over 5 Å away has moved by over 1 Å. Its energy and levels include that rearrangement.", "HSE06": -1.97, "HISS": -2.03, "r²SCAN": -1.55}, {"member": "Ge", "note": "At mid-gap HSE06 has the charge +1 when bare, and +2 with the passivant."}, {"member": "Hf", "note": "At mid-gap HSE06 has the charge +1 when bare, and +2 with the passivant. Bare: In HSE06's charge +3 the stack's own anions have bonded to each other (O61–O123), which takes two holes. A level that makes such a bond may be the stack's own, and the search reaches it beside only some defects.", "HSE06": -1.5, "HISS": -1.62, "r²SCAN": -1.07}, {"member": "Mg", "note": "At mid-gap HSE06 has the charge −1 when bare, and 0 with the passivant. Bare: In HSE06's charge +1 the stack's own anions have bonded to each other (O61–O123), which takes two holes. A level that makes such a bond may be the stack's own, and the search reaches it beside only some defects. With the passivant: In HSE06's charge +2 the stack's own anions have bonded to each other (O61–O123), which takes two holes. A level that makes such a bond may be the stack's own, and the search reaches it beside only some defects.", "HSE06": -2.43, "HISS": -2.53, "r²SCAN": -2.04}, {"member": "Si", "note": "At mid-gap HSE06 has the charge +1 when bare, and +2 with the passivant."}, {"member": "Sn", "note": "At mid-gap HSE06 has the charge +1 when bare, and +2 with the passivant."}, {"member": "W", "note": "At mid-gap HSE06 has the charge +3 when bare, and +4 with the passivant. In HSE06's charge +4 the passivant isn't bonded to W246, as it is in the rest. A level between the two sorts moves the passivant, which may have a barrier. Bare: In charge +2 the atoms ended in different forms in HSE06 and r²SCAN, so part of their difference is one of structure. Bare: In HSE06's charge +3 and +2 the stack has rebonded well beyond the defect, and an atom over 5 Å away has moved by over 1 Å. Its energy and levels include that rearrangement. With the passivant: In HSE06 these atoms have left their sites in the clean stack, by up to 1.6 Å: in charge +4, O224. The energies and levels of such a charge include that rearrangement. With the passivant: In HSE06's charge +4 and +2 the stack has rebonded well beyond the defect, and an atom over 5 Å away has moved by over 1 Å. Its energy and levels include that rearrangement. With the passivant: In HSE06 the far atoms' potential fits the model of charge +4 poorly, so its correction is less sure.", "HSE06": -0.94, "HISS": -1.12, "r²SCAN": -0.56}]}, {"quantity": "the level +3/+2 with the passivant, in eV over the valence edge of amorphous InGaZnO₄", "methods_and_checks": ["Plane-wave PAW DFT, with waves that fade out about a cutoff of 510 eV and end at 561, the one k-point (¼, ¼, ¼) and 0.01 eV of Gaussian smearing. The meta-GGA r²SCAN and the screened hybrid HSE06 each relaxed all the atoms, at a fixed lattice. The learned potential PET-MAD proposed the forms. Each defect is in its lowest held charge, and a group such as OH is whole unless a note says otherwise. A layer's band edges are calculated apart, in the same functional on a k-mesh, and lined up by the potential at its inner atoms. They are the bulk material's, and lack a thin layer's confinement, though a monolayer's are those of the lone sheet. A crystal's have r²SCAN's shift from spin–orbit coupling, which nothing else has, and a glass's lie in the tails of its bands. Against 10 measured activation energies of H₂'s reaction with dangling bonds and of the H's loss, with zero-point terms, HSE06 was 0.35 eV off on average (16% of their size). That missed our marks, but beat predicting no change between like cases. The others' mean misses were: HISS 0.36 eV (17%), r²SCAN 0.39 eV (18%). At the Si and Ge of a channel, its barriers counted from H₂ in the gas were on average 0.33 eV too low (21%), and its energies to free an H atom 0.48 eV too high (18%). Some of the measured barriers count from H₂ dissolved in the oxide, which could move that first error by 0.1 eV (6%) either way. Those are all in Si, SiGe, SiC or SiO₂, and no other material's, passivant's or step's energy was checked. r²SCAN's anharmonic X–H stretches were on average 2.6% from 12 measured ones, some of them on free surfaces. That failed our check, as it did no better between like cases than predicting no change. Against 10 measured levels of dangling bonds at Si and SiC under SiO₂, HSE06 was 0.58 eV off on average (28% of the gap). That failed our check, as it did no better between like cases than predicting no change. On Si its +1/0 levels were on average 0.31 eV too low (28%), and its 0/−1 levels 0.13 eV too high (12%). On SiC those of a C adatom over a second-layer C, which may not be the measured centre, were 2.01 eV too high (62%). Against 46 measured levels of main-group defects in bulk crystals, placed in the middle of such stacks' channels, HSE06 gave a value for 43, and was 0.13 eV off on average (7% of the gap). That missed our marks, but beat predicting no change between like cases. Against 24 measured levels of transition metals placed likewise, HSE06 was 0.18 eV off on average (13% of the gap). That passed our check. Against 9 measured levels in insulators, which are less surely assigned, HSE06 gave a value for 7, and was 0.54 eV off on average (8% of the insulator's calculated gap), mostly too low. That missed our marks, but beat predicting no change between like cases. Against 36 measured valence offsets at insulators, HSE06 was 0.73 eV off on average (36% of their size), mostly too low. That missed our marks, but beat predicting no change between like cases. HSE06's isotropic hyperfine couplings were a median of 22% from 9 measured ones. That missed our marks, but beat predicting no change between like cases. For amorphous SiO₂ on amorphous InGaZnO₄, the HSE06 barrier for holes from amorphous InGaZnO₄ into amorphous SiO₂, as a mean over its interfaces, is 0.81 eV (51%) under one laboratory's measurement."], "members": [{"member": "Cu", "note": "Bare: In HSE06 these atoms have left their sites in the clean stack, by up to 4.1 Å: in charge −1 and −2, In25 and Zn53. The energies and levels of such a charge include that rearrangement. Bare: In HSE06's charge −1 and −2 the stack has rebonded well beyond the defect, and an atom over 5 Å away has moved by over 1 Å. Its energy and levels include that rearrangement. Bare: In HSE06's charge +2 and +1 the stack's own anions have bonded to each other (O61–O123), which takes two holes. A level that makes such a bond may be the stack's own, and the search reaches it beside only some defects. With the passivant: In HSE06's charge +2 the stack's own anions have bonded to each other (O61–O123), which takes two holes. A level that makes such a bond may be the stack's own, and the search reaches it beside only some defects.", "HSE06": -0.32, "HISS": -0.17, "TASK": -0.59, "r²SCAN": -0.5}, {"member": "Fe", "note": "With the passivant: In charge +3 and +2 the atoms ended in different forms in HSE06 and r²SCAN, so part of their difference is one of structure. With the passivant: In HSE06's charge +3 the stack has rebonded well beyond the defect, and an atom over 5 Å away has moved by over 1 Å. Its energy and levels include that rearrangement.", "HSE06": 0.0, "r²SCAN": -0.33}]}, {"quantity": "the level +2/+1 with the passivant, in eV over the valence edge of amorphous InGaZnO₄", "methods_and_checks": ["Plane-wave PAW DFT, with waves that fade out about a cutoff of 510 eV and end at 561, the one k-point (¼, ¼, ¼) and 0.01 eV of Gaussian smearing. The meta-GGA r²SCAN and the screened hybrid HSE06 each relaxed all the atoms, at a fixed lattice. The learned potential PET-MAD proposed the forms. Each defect is in its lowest held charge, and a group such as OH is whole unless a note says otherwise. A layer's band edges are calculated apart, in the same functional on a k-mesh, and lined up by the potential at its inner atoms. They are the bulk material's, and lack a thin layer's confinement, though a monolayer's are those of the lone sheet. A crystal's have r²SCAN's shift from spin–orbit coupling, which nothing else has, and a glass's lie in the tails of its bands. Against 10 measured activation energies of H₂'s reaction with dangling bonds and of the H's loss, with zero-point terms, HSE06 was 0.35 eV off on average (16% of their size). That missed our marks, but beat predicting no change between like cases. The others' mean misses were: HISS 0.36 eV (17%), r²SCAN 0.39 eV (18%). At the Si and Ge of a channel, its barriers counted from H₂ in the gas were on average 0.33 eV too low (21%), and its energies to free an H atom 0.48 eV too high (18%). Some of the measured barriers count from H₂ dissolved in the oxide, which could move that first error by 0.1 eV (6%) either way. Those are all in Si, SiGe, SiC or SiO₂, and no other material's, passivant's or step's energy was checked. r²SCAN's anharmonic X–H stretches were on average 2.6% from 12 measured ones, some of them on free surfaces. That failed our check, as it did no better between like cases than predicting no change. Against 10 measured levels of dangling bonds at Si and SiC under SiO₂, HSE06 was 0.58 eV off on average (28% of the gap). That failed our check, as it did no better between like cases than predicting no change. On Si its +1/0 levels were on average 0.31 eV too low (28%), and its 0/−1 levels 0.13 eV too high (12%). On SiC those of a C adatom over a second-layer C, which may not be the measured centre, were 2.01 eV too high (62%). Against 46 measured levels of main-group defects in bulk crystals, placed in the middle of such stacks' channels, HSE06 gave a value for 43, and was 0.13 eV off on average (7% of the gap). That missed our marks, but beat predicting no change between like cases. Against 24 measured levels of transition metals placed likewise, HSE06 was 0.18 eV off on average (13% of the gap). That passed our check. Against 9 measured levels in insulators, which are less surely assigned, HSE06 gave a value for 7, and was 0.54 eV off on average (8% of the insulator's calculated gap), mostly too low. That missed our marks, but beat predicting no change between like cases. Against 36 measured valence offsets at insulators, HSE06 was 0.73 eV off on average (36% of their size), mostly too low. That missed our marks, but beat predicting no change between like cases. HSE06's isotropic hyperfine couplings were a median of 22% from 9 measured ones. That missed our marks, but beat predicting no change between like cases. For amorphous SiO₂ on amorphous InGaZnO₄, the HSE06 barrier for holes from amorphous InGaZnO₄ into amorphous SiO₂, as a mean over its interfaces, is 0.81 eV (51%) under one laboratory's measurement."], "members": [{"member": "Cu", "note": "In HSE06 these two charges are never the lowest together. Bare: In HSE06 these atoms have left their sites in the clean stack, by up to 4.1 Å: in charge −1 and −2, In25 and Zn53. The energies and levels of such a charge include that rearrangement. Bare: In HSE06's charge −1 and −2 the stack has rebonded well beyond the defect, and an atom over 5 Å away has moved by over 1 Å. Its energy and levels include that rearrangement. Bare: In HSE06's charge +2 and +1 the stack's own anions have bonded to each other (O61–O123), which takes two holes. A level that makes such a bond may be the stack's own, and the search reaches it beside only some defects. With the passivant: In HSE06's charge +2 the stack's own anions have bonded to each other (O61–O123), which takes two holes. A level that makes such a bond may be the stack's own, and the search reaches it beside only some defects.", "HSE06": 1.22, "HISS": 1.76, "TASK": -0.44, "r²SCAN": -0.15}, {"member": "Fe", "note": "With the passivant: In charge +3 and +2 the atoms ended in different forms in HSE06 and r²SCAN, so part of their difference is one of structure. With the passivant: In HSE06's charge +3 the stack has rebonded well beyond the defect, and an atom over 5 Å away has moved by over 1 Å. Its energy and levels include that rearrangement.", "HSE06": 0.13, "HISS": 0.25, "TASK": -0.65, "r²SCAN": -0.13}, {"member": "Mg", "note": "In HSE06 these two charges are never the lowest together. Bare: In HSE06's charge +1 the stack's own anions have bonded to each other (O61–O123), which takes two holes. A level that makes such a bond may be the stack's own, and the search reaches it beside only some defects. With the passivant: In HSE06's charge +2 the stack's own anions have bonded to each other (O61–O123), which takes two holes. A level that makes such a bond may be the stack's own, and the search reaches it beside only some defects.", "HSE06": 1.14, "TASK": -0.06, "r²SCAN": 0.04}, {"member": "W", "note": "In HSE06's charge +4 the passivant isn't bonded to W246, as it is in the rest. A level between the two sorts moves the passivant, which may have a barrier. Bare: In charge +2 the atoms ended in different forms in HSE06 and r²SCAN, so part of their difference is one of structure. Bare: In HSE06's charge +3 and +2 the stack has rebonded well beyond the defect, and an atom over 5 Å away has moved by over 1 Å. Its energy and levels include that rearrangement. With the passivant: In HSE06 these atoms have left their sites in the clean stack, by up to 1.6 Å: in charge +4, O224. The energies and levels of such a charge include that rearrangement. With the passivant: In HSE06's charge +4 and +2 the stack has rebonded well beyond the defect, and an atom over 5 Å away has moved by over 1 Å. Its energy and levels include that rearrangement. With the passivant: In HSE06 the far atoms' potential fits the model of charge +4 poorly, so its correction is less sure."}]}, {"quantity": "the level +2/0 with the passivant, in eV over the valence edge of amorphous InGaZnO₄", "methods_and_checks": ["Plane-wave PAW DFT, with waves that fade out about a cutoff of 510 eV and end at 561, the one k-point (¼, ¼, ¼) and 0.01 eV of Gaussian smearing. The meta-GGA r²SCAN and the screened hybrid HSE06 each relaxed all the atoms, at a fixed lattice. The learned potential PET-MAD proposed the forms. Each defect is in its lowest held charge, and a group such as OH is whole unless a note says otherwise. A layer's band edges are calculated apart, in the same functional on a k-mesh, and lined up by the potential at its inner atoms. They are the bulk material's, and lack a thin layer's confinement, though a monolayer's are those of the lone sheet. A crystal's have r²SCAN's shift from spin–orbit coupling, which nothing else has, and a glass's lie in the tails of its bands. Against 10 measured activation energies of H₂'s reaction with dangling bonds and of the H's loss, with zero-point terms, HSE06 was 0.35 eV off on average (16% of their size). That missed our marks, but beat predicting no change between like cases. The others' mean misses were: HISS 0.36 eV (17%), r²SCAN 0.39 eV (18%). At the Si and Ge of a channel, its barriers counted from H₂ in the gas were on average 0.33 eV too low (21%), and its energies to free an H atom 0.48 eV too high (18%). Some of the measured barriers count from H₂ dissolved in the oxide, which could move that first error by 0.1 eV (6%) either way. Those are all in Si, SiGe, SiC or SiO₂, and no other material's, passivant's or step's energy was checked. r²SCAN's anharmonic X–H stretches were on average 2.6% from 12 measured ones, some of them on free surfaces. That failed our check, as it did no better between like cases than predicting no change. Against 10 measured levels of dangling bonds at Si and SiC under SiO₂, HSE06 was 0.58 eV off on average (28% of the gap). That failed our check, as it did no better between like cases than predicting no change. On Si its +1/0 levels were on average 0.31 eV too low (28%), and its 0/−1 levels 0.13 eV too high (12%). On SiC those of a C adatom over a second-layer C, which may not be the measured centre, were 2.01 eV too high (62%). Against 46 measured levels of main-group defects in bulk crystals, placed in the middle of such stacks' channels, HSE06 gave a value for 43, and was 0.13 eV off on average (7% of the gap). That missed our marks, but beat predicting no change between like cases. Against 24 measured levels of transition metals placed likewise, HSE06 was 0.18 eV off on average (13% of the gap). That passed our check. Against 9 measured levels in insulators, which are less surely assigned, HSE06 gave a value for 7, and was 0.54 eV off on average (8% of the insulator's calculated gap), mostly too low. That missed our marks, but beat predicting no change between like cases. Against 36 measured valence offsets at insulators, HSE06 was 0.73 eV off on average (36% of their size), mostly too low. That missed our marks, but beat predicting no change between like cases. HSE06's isotropic hyperfine couplings were a median of 22% from 9 measured ones. That missed our marks, but beat predicting no change between like cases. For amorphous SiO₂ on amorphous InGaZnO₄, the HSE06 barrier for holes from amorphous InGaZnO₄ into amorphous SiO₂, as a mean over its interfaces, is 0.81 eV (51%) under one laboratory's measurement."], "members": [{"member": "Cu", "note": "Bare: In HSE06 these atoms have left their sites in the clean stack, by up to 4.1 Å: in charge −1 and −2, In25 and Zn53. The energies and levels of such a charge include that rearrangement. Bare: In HSE06's charge −1 and −2 the stack has rebonded well beyond the defect, and an atom over 5 Å away has moved by over 1 Å. Its energy and levels include that rearrangement. Bare: In HSE06's charge +2 and +1 the stack's own anions have bonded to each other (O61–O123), which takes two holes. A level that makes such a bond may be the stack's own, and the search reaches it beside only some defects. With the passivant: In HSE06's charge +2 the stack's own anions have bonded to each other (O61–O123), which takes two holes. A level that makes such a bond may be the stack's own, and the search reaches it beside only some defects.", "HSE06": 0.97, "HISS": 1.35, "TASK": -0.08, "r²SCAN": 0.08}, {"member": "Mg", "note": "Bare: In HSE06's charge +1 the stack's own anions have bonded to each other (O61–O123), which takes two holes. A level that makes such a bond may be the stack's own, and the search reaches it beside only some defects. With the passivant: In HSE06's charge +2 the stack's own anions have bonded to each other (O61–O123), which takes two holes. A level that makes such a bond may be the stack's own, and the search reaches it beside only some defects.", "HSE06": 0.79, "HISS": 1.17, "r²SCAN": -0.12}]}, {"quantity": "the level +1/0 with the passivant, in eV over the valence edge of amorphous InGaZnO₄", "methods_and_checks": ["Plane-wave PAW DFT, with waves that fade out about a cutoff of 510 eV and end at 561, the one k-point (¼, ¼, ¼) and 0.01 eV of Gaussian smearing. The meta-GGA r²SCAN and the screened hybrid HSE06 each relaxed all the atoms, at a fixed lattice. The learned potential PET-MAD proposed the forms. Each defect is in its lowest held charge, and a group such as OH is whole unless a note says otherwise. A layer's band edges are calculated apart, in the same functional on a k-mesh, and lined up by the potential at its inner atoms. They are the bulk material's, and lack a thin layer's confinement, though a monolayer's are those of the lone sheet. A crystal's have r²SCAN's shift from spin–orbit coupling, which nothing else has, and a glass's lie in the tails of its bands. Against 10 measured activation energies of H₂'s reaction with dangling bonds and of the H's loss, with zero-point terms, HSE06 was 0.35 eV off on average (16% of their size). That missed our marks, but beat predicting no change between like cases. The others' mean misses were: HISS 0.36 eV (17%), r²SCAN 0.39 eV (18%). At the Si and Ge of a channel, its barriers counted from H₂ in the gas were on average 0.33 eV too low (21%), and its energies to free an H atom 0.48 eV too high (18%). Some of the measured barriers count from H₂ dissolved in the oxide, which could move that first error by 0.1 eV (6%) either way. Those are all in Si, SiGe, SiC or SiO₂, and no other material's, passivant's or step's energy was checked. r²SCAN's anharmonic X–H stretches were on average 2.6% from 12 measured ones, some of them on free surfaces. That failed our check, as it did no better between like cases than predicting no change. Against 10 measured levels of dangling bonds at Si and SiC under SiO₂, HSE06 was 0.58 eV off on average (28% of the gap). That failed our check, as it did no better between like cases than predicting no change. On Si its +1/0 levels were on average 0.31 eV too low (28%), and its 0/−1 levels 0.13 eV too high (12%). On SiC those of a C adatom over a second-layer C, which may not be the measured centre, were 2.01 eV too high (62%). Against 46 measured levels of main-group defects in bulk crystals, placed in the middle of such stacks' channels, HSE06 gave a value for 43, and was 0.13 eV off on average (7% of the gap). That missed our marks, but beat predicting no change between like cases. Against 24 measured levels of transition metals placed likewise, HSE06 was 0.18 eV off on average (13% of the gap). That passed our check. Against 9 measured levels in insulators, which are less surely assigned, HSE06 gave a value for 7, and was 0.54 eV off on average (8% of the insulator's calculated gap), mostly too low. That missed our marks, but beat predicting no change between like cases. Against 36 measured valence offsets at insulators, HSE06 was 0.73 eV off on average (36% of their size), mostly too low. That missed our marks, but beat predicting no change between like cases. HSE06's isotropic hyperfine couplings were a median of 22% from 9 measured ones. That missed our marks, but beat predicting no change between like cases. For amorphous SiO₂ on amorphous InGaZnO₄, the HSE06 barrier for holes from amorphous InGaZnO₄ into amorphous SiO₂, as a mean over its interfaces, is 0.81 eV (51%) under one laboratory's measurement."], "members": [{"member": "Cu", "note": "In HSE06 these two charges are never the lowest together. Bare: In HSE06 these atoms have left their sites in the clean stack, by up to 4.1 Å: in charge −1 and −2, In25 and Zn53. The energies and levels of such a charge include that rearrangement. Bare: In HSE06's charge −1 and −2 the stack has rebonded well beyond the defect, and an atom over 5 Å away has moved by over 1 Å. Its energy and levels include that rearrangement. Bare: In HSE06's charge +2 and +1 the stack's own anions have bonded to each other (O61–O123), which takes two holes. A level that makes such a bond may be the stack's own, and the search reaches it beside only some defects. With the passivant: In HSE06's charge +2 the stack's own anions have bonded to each other (O61–O123), which takes two holes. A level that makes such a bond may be the stack's own, and the search reaches it beside only some defects.", "HSE06": 0.71, "HISS": 0.93, "TASK": 0.28, "r²SCAN": 0.31}, {"member": "Fe", "note": "With the passivant: In charge +3 and +2 the atoms ended in different forms in HSE06 and r²SCAN, so part of their difference is one of structure. With the passivant: In HSE06's charge +3 the stack has rebonded well beyond the defect, and an atom over 5 Å away has moved by over 1 Å. Its energy and levels include that rearrangement.", "HSE06": 3.08, "HISS": 3.32, "TASK": 2.94, "r²SCAN": 2.34}, {"member": "Mg", "note": "In HSE06 these two charges are never the lowest together. Bare: In HSE06's charge +1 the stack's own anions have bonded to each other (O61–O123), which takes two holes. A level that makes such a bond may be the stack's own, and the search reaches it beside only some defects. With the passivant: In HSE06's charge +2 the stack's own anions have bonded to each other (O61–O123), which takes two holes. A level that makes such a bond may be the stack's own, and the search reaches it beside only some defects.", "HSE06": 0.43, "HISS": 0.78, "TASK": -0.48}, {"member": "W", "note": "In HSE06's charge +4 the passivant isn't bonded to W246, as it is in the rest. A level between the two sorts moves the passivant, which may have a barrier. Bare: In charge +2 the atoms ended in different forms in HSE06 and r²SCAN, so part of their difference is one of structure. Bare: In HSE06's charge +3 and +2 the stack has rebonded well beyond the defect, and an atom over 5 Å away has moved by over 1 Å. Its energy and levels include that rearrangement. With the passivant: In HSE06 these atoms have left their sites in the clean stack, by up to 1.6 Å: in charge +4, O224. The energies and levels of such a charge include that rearrangement. With the passivant: In HSE06's charge +4 and +2 the stack has rebonded well beyond the defect, and an atom over 5 Å away has moved by over 1 Å. Its energy and levels include that rearrangement. With the passivant: In HSE06 the far atoms' potential fits the model of charge +4 poorly, so its correction is less sure.", "HSE06": 3.64, "HISS": 4.06, "TASK": 2.88}]}]}